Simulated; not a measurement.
{"formula": "Ba2Pt7Ga12", "space_group": "P-6", "property": "electric field gradients and quadrupole couplings", "method": {"name": "r²SCAN", "program": "dft", "known_error": "In our tests on 74 crystals, 83 quadrupole couplings of various elements lay typically 10% from the measured ones, and within 25% four times in five, though small ones can be far off."}, "notes": ["Spin–orbit coupling is left out, which can move the gradients at and beside Pt. In our tests it moved some heavy elements' by next to nothing, and Bi's in Bi₂Se₃ by over half."], "caution": "Some of these results are doubtful; see the notes after them.", "values": {"sites": null}, "structure": {"cell": {"a": 10.197, "c": 4.213}, "sites": [["Ba", "1a", 0, 0, 0], ["Ba", "1d", "1/3", "2/3", 0.5], ["Pt", "1e", "2/3", "1/3", 0], ["Pt", "3j", 0.023, 0.4416, 0], ["Pt", "3k", 0.2558, 0.2471, 0.5], ["Ga", "3j", 0.1381, 0.7445, 0], ["Ga", "3j", 0.3771, 0.2023, 0], ["Ga", "3k", 0.0201, 0.2785, 0.5], ["Ga", "3k", 0.5419, 0.4195, 0.5]], "relaxed_in": "r²SCAN", "starting_structure": "a calculated one from the Alexandria database"}, "ground_state": {"method": "r²SCAN", "program": "dft", "energy_above_hull_meV_per_atom": 27, "magnetic_order": "none"}, "notes_on_the_results": {"notes": ["The gradients are for atoms at rest. Vzz is the tensor's principal value of largest size, in 10²¹ V/m², and η its asymmetry. A site's number counts its element's sites in the structure's order. None is given as a value, since a gradient at Pt didn't settle.", "The gradient at Pt1 didn't settle, since its Vzz of about +0.53 changes by 0.89 on a coarser mesh of k-points.", "At Pt2, Vzz = +10.1 at right angles to c (towards a neighbouring Ga) and η = 0.88. A coarser mesh of k-points changes it by 6%.", "At Pt3, Vzz = +24.7 at right angles to c and η = 0.53.", "By Löwdin's projections, Pt2's d orbitals hold 8.99 electrons, and dxy + dx²−y² − (dxz + dyz)/2 − dz² is 0.00, with z along the axis of Vzz; Pt3's d orbitals hold 8.99 electrons, and dxy + dx²−y² − (dxz + dyz)/2 − dz² is −0.10, with z along the axis of Vzz. These counts move charge from anions to cations, so they compare only between sites with like neighbours, and to about 0.03 electron. A positive imbalance makes Vzz more positive, but uneven p orbitals, which aren't counted, often outweigh it.", "Vzz at other sites: Ba1 −5.16, Ba2 −5.26, Ga1 +1.20, Ga2 +5.99 (with η = 0.85, so of unsure sign), Ga3 −4.81, Ga4 +3.51 (with η = 0.90, so of unsure sign).", "At another element's site that isn't called unsure, a coarser mesh of k-points may change the gradient by up to a quarter, or by 0.04 × 10²¹ V/m² where it is small."]}, "run_times": {"this_property": ["r²SCAN single point with electric field gradients, 2 runs (21 atoms, 800 eV cutoff): 74 s (300 k-points) and 4.0 min (735 k-points) on 16 vCPUs.", "r²SCAN single point (21 atoms, 300 k-points): 47 s on 16 vCPUs (Intel Xeon).", "Together these used 95 vCPU-minutes."]}}